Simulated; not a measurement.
{"formula": "La4Pd5Pt2", "space_group": "P2/m", "property": "orbital make-up of the electronic states", "method": {"name": "r²SCAN, with Löwdin's projections of the states", "program": "our DFT code", "known_error": "In our tests on 61 crystals, our DFT code and VASP agreed within 0.05 eV on a centre and 1 point on a share nine times in ten, but another choice of orbitals often changes a share by 10 to 60% of itself, and typically moves a centre by 0.1 eV, or by 0.3 for an early metal's d and 0.7 for a metal's p."}, "notes": ["Our DFT code projects the states on free atoms' orbitals, made orthogonal by Löwdin's method, and our own script averages over energy, so counts and shares are approximate.", "A shell's centre is the mean energy of the middle 80% of its filled states, over all its element's atoms, and its marks are the means around their 10% and 90% points. Its count includes its share of the bonds, so a formally empty shell has one too.", "Energies are from the Fermi level, and states are counted down to −12 eV, or −17 for La 5d. A shell may have gaps between its marks, so its centre is a mean and needn't be a level. Weight in a distant band can pull a mark far out, and the centre too.", "Densities of states are of both spins, and are converged to about 5%, except beside narrow peaks and in dips. Those at the Fermi level are averaged over about 0.1 eV, so beside a steep edge they take in its tail.", "The rest of the states lies in shells that aren't named, such as most elements' outer s, or in no orbital, as between the atoms. Most metals' empty p shells aren't projected on, so their neighbours' counts and shares take in part of that weight.", "The d shell of La is wide enough to take in part of the neighbours' states, so its weight in the filled states and at the Fermi level can be too high.", "The f shell of La is empty in the free atom, so its count is mixed in from other states, and its weight in the filled states and at the Fermi level depends much on the projection.", "These states are calculated without spin–orbit coupling, which would split Pt 5d."], "values": {"filled_shells": {"La 5d": {"electrons_per_atom": 2.0, "centre_eV": -2.79, "lower_mark_eV": -4.6, "upper_mark_eV": -0.4}, "La 4f": {"electrons_per_atom": 0.2, "centre_eV": -2.48, "lower_mark_eV": -4.1, "upper_mark_eV": -0.5}, "Pd 4d": {"electrons_per_atom": 9.3, "centre_eV": -3.0, "lower_mark_eV": -4.2, "upper_mark_eV": -1.8}, "Pt 5d": {"electrons_per_atom": 9.0, "centre_eV": -3.29, "lower_mark_eV": -4.5, "upper_mark_eV": -1.7}}, "states_at_the_fermi_level_per_eV_per_atom": 0.52, "mean_states_per_eV_per_atom_in_ranges_from_the_fermi_level": {"−1.5 to 0 eV": 0.47, "−0.3 to 0 eV": 0.48, "0 to 0.3 eV": 0.49, "0 to 1.5 eV": 0.6}, "shares_at_the_fermi_level_percent": {"La 5d": 45, "Pd 4d": 17, "Pt 5d": 6, "La 4f": 4, "the rest": 27}, "states_at_the_fermi_level_per_eV_per_atom_of_its_element": {"La 5d": 0.64, "La 4f": 0.057, "Pd 4d": 0.19, "Pt 5d": 0.18}}, "structure": {"cell": {"a": 7.245, "b": 4.013, "c": 8.542, "beta": 94.01}, "sites": [["La", "2m", 0.255, 0, 0.602], ["La", "2m", 0.2635, 0, 0.1211], ["Pd", "1b", 0, 0.5, 0], ["Pd", "2n", 0.0201, 0.5, 0.3264], ["Pd", "2n", 0.3393, 0.5, 0.8696], ["Pt", "2n", 0.4044, 0.5, 0.355]], "relaxed_in": "r²SCAN", "starting_structure": "a calculated one from the Alexandria database"}, "ground_state": {"method": "r²SCAN", "program": "our DFT code", "energy_above_hull_meV_per_atom": 30, "magnetic_order": "none"}, "notes_on_the_results": {"notes": ["Within 1.5 eV of the Fermi level the density of states, per eV and atom and averaged over about 0.1 eV, is highest (0.90) at the upper end of that range. Within 1.5 eV of the Fermi level it is lowest (0.27) at −0.85 eV."]}, "run_times": {"this_property": ["Our DFT code, r²SCAN single point with density of states (11 atoms, 180 k-points, 1,152-point k-mesh for the density of states): 54 s on 16 vCPUs (AMD EPYC)."]}}